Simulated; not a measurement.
{"formula": "KSrPO4", "space_group": "Pnma", "property": "refractive index and optical absorption", "method": {"name": "r²SCAN by independent particles, moved to HSE06's gap, without excitons, local fields, phonons or spin–orbit coupling", "program": "dft", "known_error": "In our tests on 54 crystals with direct gaps over 1.2 eV, it missed the refractive index measured below the gap by 3% on average, while Abbe numbers were about a quarter too high, and absorption near the edge was often only half the measured."}, "notes": ["The onsets share the error of HSE06's gap. In our tests on 19 crystals other than halides to which it gave over 6 eV, HSE06 missed the measured gap, mostly an edge of absorption, by 0.65 eV on average, and was usually too narrow.", "The remaining notes are on the crystal's structure and ground state.", "The gap in r²SCAN is typically 20 to 30% too narrow, by our tests."], "structure": {"cell": {"a": 7.347, "b": 5.549, "c": 9.631}, "sites": [["K", "4c", 0.1571, 0.25, 0.085], ["Sr", "4c", 0.4964, 0.25, 0.8035], ["P", "4c", 0.2279, 0.25, 0.4173], ["O", "4c", 0.0184, 0.25, 0.4237], ["O", "4c", 0.3059, 0.25, 0.5671], ["O", "8d", 0.207, 0.5215, 0.8402]], "relaxed_in": "r²SCAN", "starting_structure": "a measured one from the Crystallography Open Database"}, "values": {"refractive_index_at_long_wavelengths": 1.64, "electronic_permittivity": 2.68, "refractive_index_at_589_nm": 1.65, "refractive_index_at_589_nm_by_polarisation": {"along a": 1.66, "along b": 1.65, "along c": 1.65}, "birefringence_at_long_wavelengths": 0.011, "birefringence_at_589_nm": 0.011, "abbe_number": 76, "onset_of_direct_absorption_at_1_per_μm_eV": 7.71, "onset_above_band_gap_eV": 0.61, "onset_of_direct_absorption_at_10_per_μm_eV": 8.63, "direct_absorption_at_589_nm_per_μm": 0, "efficiency_of_an_ideal_solar_cell_0.5_μm_thick_by_direct_absorption_percent": 0.0}, "ground_state": {"method": "r²SCAN", "program": "dft", "energy_above_hull_meV_per_atom": 0, "magnetic_order": "none"}, "notes_on_the_results": {"notes": ["Every transition is moved up by 1.01 eV, which makes the least direct gap 7.10 eV, as in HSE06. That is also its band gap.", "The transition across r²SCAN's least direct gap, at Γ, is forbidden or nearly so: its Kane energy 2|p|²/m is under 0.01 eV. The first transition at that point whose mean Kane energy is 1 eV or more lies 1.34 eV higher.", "Direct absorption that is under 1 per μm, but can still matter in a thick piece, begins at the least direct gap of 7.10 eV.", "Some polarisation reaches 1 per μm at 7.48 eV, and at 8.48 eV all of them do, a spread of 1.00 eV. By axis, it is first reached at 8.48 eV along a, 7.48 eV along b and 7.73 eV along c.", "Up to 14 eV, the mean ε₂, smoothed, has peaks of 2.7 at 9.3 eV and 3.7 at 10.7 eV."]}, "run_times": {"this_property": ["HSE06 single point with band energies (28 atoms, 18 k-points, bands at 7 k-points): 33 s on 16 vCPUs (AMD EPYC).", "r²SCAN single point with independent-particle optics, 2 runs (28 atoms, 54 k-points): 33 s (1 k-point for the optics, 78 empty bands) and 13 min (110 empty bands) on 4 vCPUs (AMD EPYC).", "Together these used 63 vCPU-minutes."]}}